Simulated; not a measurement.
{"film": "amorphous In–Sn–Zn oxide (In:Sn:Zn = 4:1:1)", "atoms_in_a_cell": {"In": 40, "Sn": 10, "Zn": 10, "O": 90}, "method": "Plane-wave PAW calculations in our DFT code, on periodic amorphous cells of 52 to 72 metal atoms, which a learned potential quenched and r²SCAN relaxed. The other methods are single points there, and the nuclei are at rest. DD-PBE0 has 1/ε∞ of exact exchange, and HISS is a double range-separated hybrid. DD-RSH-CAM has Thomas and Fermi's range here, counting any filled outer d shells, which isn't fitted to ε(q) as the published method's is. In the gaps that share is 0.248 and that range 1.28 Å⁻¹, while for ε∞ DD-PBE0's share is 1.11 over r²SCAN's ε∞ of the cell. The structures are from the one k-point (¼, ¼, ¼), and the levels and masses from a 2×2×2 mesh that includes Γ. Permittivities are by perturbation theory, with the field on a shifted 2×2×2 mesh in r²SCAN, and at that one k-point in DD-PBE0, which lowered a hybrid's ε∞ by 1% in a cell of InGaZnO₄. The middle of the smooth cutoff is at 540 eV, or 510 in the hybrids and 570 in TASK, and the ageing's trials were at 330.", "film's_making": "The film is modelled by 6 cubic and periodic cells of 150 atoms, with no surface and no hydrogen of their own. They're fully oxidised (In at +3, Sn at +4, Zn at +2), so no cation dopes them, and they have no carriers. A learned potential cooled each from a melt, at 30 K/ps from 1,900 to 700 K, at no pressure. Its cations began mixed at random, and cells so small can't show whether they would separate. r²SCAN relaxed the cells to zero pressure, though a cube keeps a shear stress, mostly of 1 to 2 GPa, and aged them: it put a vacancy (neutral, and +2) or a proton at each O, or a hydride beside each metal atom, relaxed, undid that and relaxed again, and kept forms that were over 0.04 eV lower with no O–O or metal–metal bond. A wider search can still find lower ones. A sputtered or ALD film isn't made so, and its structure may differ.", "definitions": "The gap is from the highest filled level to the lowest empty one. The former is a localised tail state, so it isn't a Tauc gap. An edge's zero is the electrostatic potential within 0.5 Å of the O nuclei, less the free atom's, as a mean. It depends on the PAW datasets, so only changes between films in one method mean anything. Those aren't band offsets, since the zero moves with O's neighbours, as a core level does. The mass is the mean of three at the conduction band's minimum, with no carriers. The ions' part is harmonic and at fixed strain, and one soft mode can raise it greatly, so a film's is its cells' median. A metal atom is bonded to each O within 2.65 Å for In, 2.6 Å for Sn and 2.5 Å for Zn. The number of atoms that a state is spread over is the inverse of the sum of their shares' squares. Bragg strength is the mean of the three largest |⟨exp(ik·r)⟩|², and crystal-like atoms are counted by Steinhardt's q₆, each for the more ordered of the cations and the anions. A cell that passed 0.35 or 25% was dropped.", "known_errors": "The following tests are of the same methods in amorphous In–Ga–Zn oxides, and not in this film. In one cell of InGaZnO₄, Γ alone gave gaps within 0.05 eV (1.1%) of this mesh's in r²SCAN, TASK, HSE06, PBE0, DD-RSH-CAM and G₀W₀, and finer meshes raised r²SCAN's ε∞ by 0.4%. G₀W₀'s gap there, at Γ, was 21% wider from HSE06 than from r²SCAN. Before any ageing, eight cells of InGaZnO₄ that were three times as large had mean gaps at Γ 11 ± 4% narrower in r²SCAN and 7 ± 2% in HSE06 than eight of 168 atoms (with standard errors). So the gap isn't converged in size, probably since a larger cell holds a deeper tail state. In r²SCAN those cells were 1.3 ± 0.8% denser, and their mean bonds 0.1 to 0.2% longer. For ten cells drawn at random across the films, r²SCAN in VASP (at 600 eV, with its own PAW datasets) gave gaps at Γ 1.2 to 2.7% narrower than our DFT code's, and pressures of 0.8 to 1.1 GPa, which our DFT code's stiffnesses turn into 0.8 to 1.2% more volume. With harder datasets, at 750 eV and Γ alone, one of them had −0.6 GPa.", "lab_check": "Measured amorphous oxides with Sn, Si or Mg were compared with the nearest of our films, or with a mean of two. Films with W, Al, Hf or any other added cation weren't checked, nor were any masses, edges or permittivities. Four densities, of In–Si and In–Sn oxides, were 7.2% off in r²SCAN (root mean square), and their changes by 60% of the measured ones, which misses our bars of 5 and 50%. In–Si's three were 5 to 9% too high and In–Sn's 4% too low, but they were measured in different ways. With no bar set, ours were 16 and 21% denser than an ALD Sn–Zn oxide and SnO₂ from solution. The peaks of nine In–O, Sn–O and Zn–O bond lengths were 0.8% off (root mean square), within our bar of 2%. Against six measured gaps of oxides with Sn or Mg, HSE06's were 17 to 45% too narrow (31% on average), which misses our bar of 15%, r²SCAN's 63% and TASK's 36%, while DD-RSH-CAM's were on average 18% too wide. HISS's and DD-PBE0's were 12 and 15% off, either way (root mean squares). No method gave the changes from film to film better than guessing none, though the papers' ways of reading a gap differ by about as much as their films do. A measured gap is an extrapolated onset, which leaves out the tail states that set these.", "cell": 5, "structure_in_r²SCAN": {"cube's_side_Å": 12.619, "positions_Å": ["In 0.612 10.963 7.128", "In 10.887 9.982 4.098", "In 3.985 7.929 1.033", "In 7.622 10.204 2.571", "In 11.177 4.367 7.035", "In 4.755 2.015 11.133", "In 3.595 11.848 5.778", "In 10.986 1.290 11.854", "In 4.946 8.325 10.293", "In 8.541 4.754 12.298", "In 3.686 11.346 2.316", "In 9.408 3.127 9.509", "In 1.768 5.261 7.571", "In 9.828 4.236 3.332", "In 8.720 12.477 9.046", "In 6.330 7.411 6.998", "In 8.719 7.714 4.709", "In 4.401 3.814 5.600", "In 3.206 8.454 7.024", "In 2.342 6.281 10.914", "In 11.599 4.839 0.135", "In 5.558 5.661 11.966", "In 7.779 8.225 11.910", "In 1.203 4.370 4.517", "In 0.366 6.699 2.782", "In 5.190 4.437 8.982", "In 7.940 4.340 6.186", "In 9.574 10.956 12.347", "In 2.362 10.024 11.823", "In 7.659 1.259 12.511", "In 2.625 4.248 1.016", "In 12.312 7.618 6.212", "In 0.845 12.474 4.098", "In 6.451 1.348 7.321", "In 9.723 9.038 7.852", "In 0.005 11.257 0.881", "In 10.032 1.356 5.429", "In 3.630 6.514 3.959", "In 6.287 11.277 10.670", "In 1.178 3.273 10.722", "Sn 1.469 9.364 3.863", "Sn 3.700 1.866 3.003", "Sn 12.042 1.405 8.730", "Sn 3.296 1.740 8.188", "Sn 12.515 2.377 2.292", "Sn 11.581 8.179 12.098", "Sn 5.216 9.325 4.323", "Sn 7.482 1.538 3.579", "Sn 10.071 0.040 2.476", "Sn 6.150 3.996 2.531", "Zn 3.273 11.001 9.101", "Zn 0.809 8.502 9.232", "Zn 11.223 6.244 9.562", "Zn 9.911 7.285 1.955", "Zn 6.378 10.317 7.477", "Zn 1.298 12.392 10.379", "Zn 0.782 1.898 6.198", "Zn 2.457 1.022 0.319", "Zn 11.407 10.895 9.907", "Zn 8.257 6.151 9.148", "O 0.189 10.652 5.038", "O 5.533 2.092 3.897", "O 7.872 10.013 0.502", "O 0.426 9.365 0.115", "O 12.156 6.084 7.724", "O 2.844 2.884 4.546", "O 2.723 10.524 7.322", "O 9.825 4.640 1.249", "O 4.425 6.143 10.128", "O 9.924 3.634 5.515", "O 2.224 7.827 2.770", "O 9.728 7.348 9.001", "O 7.164 9.035 4.312", "O 1.343 2.088 8.253", "O 5.754 3.825 11.000", "O 5.898 0.479 11.752", "O 9.506 0.565 0.584", "O 12.570 6.119 4.755", "O 6.664 11.959 8.517", "O 7.734 3.712 3.855", "O 10.539 9.523 11.021", "O 9.375 8.978 3.045", "O 12.609 12.082 8.829", "O 5.599 10.705 2.878", "O 6.924 9.280 10.336", "O 3.075 0.310 9.601", "O 4.410 0.938 6.730", "O 8.709 2.790 11.479", "O 12.232 9.186 7.801", "O 1.846 2.320 1.819", "O 10.326 1.111 9.836", "O 1.801 4.796 9.594", "O 2.885 2.593 11.810", "O 7.655 6.329 5.776", "O 5.329 10.688 5.894", "O 3.507 9.916 0.887", "O 1.081 4.796 12.224", "O 9.698 6.290 3.533", "O 3.287 10.153 4.264", "O 12.066 0.461 2.004", "O 8.080 12.306 2.835", "O 2.025 5.240 2.788", "O 4.358 10.440 10.565", "O 12.028 4.170 2.945", "O 3.062 0.149 3.897", "O 11.512 1.269 6.805", "O 0.137 1.799 4.242", "O 1.513 10.237 9.928", "O 1.596 8.353 5.639", "O 1.331 11.041 2.579", "O 9.661 7.643 0.106", "O 0.219 1.506 10.673", "O 6.806 5.088 0.999", "O 8.252 12.070 11.066", "O 4.905 7.819 2.903", "O 4.381 3.366 1.752", "O 9.714 1.893 3.329", "O 8.232 1.754 8.316", "O 7.910 1.161 5.526", "O 11.932 6.762 0.988", "O 2.837 5.470 5.654", "O 7.732 8.969 7.183", "O 3.535 3.785 7.652", "O 11.909 2.747 0.387", "O 12.283 8.645 3.320", "O 5.084 2.180 9.058", "O 1.565 0.077 6.170", "O 11.475 3.335 8.860", "O 3.967 0.595 1.436", "O 5.713 7.763 12.347", "O 0.002 7.269 10.616", "O 5.128 4.990 3.977", "O 6.166 3.401 6.694", "O 10.552 12.076 4.365", "O 7.627 6.174 11.074", "O 10.647 10.869 1.690", "O 7.129 2.250 1.690", "O 6.565 5.785 8.261", "O 9.985 10.979 8.491", "O 9.133 4.604 8.028", "O 4.656 7.764 5.612", "O 10.466 4.978 10.962", "O 0.542 3.837 6.404", "O 11.462 11.876 11.736", "O 2.121 7.273 8.358", "O 1.643 12.050 12.299", "O 10.397 8.599 5.791", "O 5.003 8.678 8.187", "O 3.046 8.108 11.441", "O 3.618 5.914 0.274"], "greatest_shear_stress_from_being_held_cubic_GPa": 1.8}, "network_in_r²SCAN": {"percent_of_atoms_by_their_number_of_bonds": {"In": {"4": 5, "5": 50, "6": 45}, "Sn": {"5": 30, "6": 70}, "Zn": {"4": 80, "5": 20}, "O": {"3": 50, "4": 50}}, "bonds'_quartiles_Å": {"In–O": [2.102, 2.157, 2.22], "Sn–O": [2.026, 2.043, 2.093], "Zn–O": [1.951, 2.002, 2.067]}, "percent_of_linked_polyhedra_that_share": {"a corner": 73, "an edge": 27, "a face": 0}, "radius_of_a_cell's_widest_void_to_the_nuclei_Å": 2.7, "Bragg_strength": 0.23, "percent_of_crystal-like_atoms": 10, "mean_Bader_charges_e": {"In": 1.94, "Sn": 2.52, "Zn": 1.3, "O": -1.29}}, "edge_states_in_HSE06": {"highest_filled": {"atoms_that_it_is_spread_over": 16, "percent_on": {"In": 4, "Sn": 0, "Zn": 4, "O": 91}}, "lowest_empty": {"atoms_that_it_is_spread_over": 137, "percent_on": {"In": 34, "Sn": 7, "Zn": 6, "O": 52}}}, "warnings_on_these_values": ["permittivities: soft_polar_mode", "DD-PBE0's ε∞: coarse_field_mesh"], "values": {"gap, in eV": {"r²SCAN": 1.11, "TASK": 2.01, "HSE06": 2.09, "HISS": 3.01, "DD-PBE0": 2.77, "DD-RSH-CAM": 3.48}, "valence edge against a reference at the O atoms, in eV": {"r²SCAN": -10.36, "TASK": -10.89, "HSE06": -11.11, "HISS": -12.13, "DD-PBE0": -11.5, "DD-RSH-CAM": -12.23}, "conduction edge against a reference at the O atoms, in eV": {"r²SCAN": -9.26, "TASK": -8.89, "HSE06": -9.01, "HISS": -9.12, "DD-PBE0": -8.73, "DD-RSH-CAM": -8.76}, "electron's effective mass, in m₀": {"r²SCAN": 0.204, "TASK": 0.256, "HSE06": 0.227}, "optical permittivity ε∞": {"r²SCAN": 4.39, "DD-PBE0": 3.92}, "ions' part of the static permittivity": {"r²SCAN": 11.4}, "density, in g/cm³": {"r²SCAN": 6.51}, "mean In–O bond, in Å": {"r²SCAN": 2.179}, "mean Sn–O bond, in Å": {"r²SCAN": 2.066}, "mean Zn–O bond, in Å": {"r²SCAN": 2.017}, "mean number of bonds of In": {"r²SCAN": 5.4}, "mean number of bonds of Sn": {"r²SCAN": 5.7}, "mean number of bonds of Zn": {"r²SCAN": 4.2}, "mean number of bonds of O": {"r²SCAN": 3.5}}, "ageing_in_r²SCAN": {"trials": 884, "distinct_lower_forms_found,_summed_over_their_rounds": 5, "lower_forms_taken": 3, "each_cell's_fall_in_energy_eV": [0.24], "like_trials_afterwards_at_random_sites": 24, "falls_of_over_0.04_eV_in_those": []}, "note_on_the_runs": "A run of the ageing, or of its test, holds up to about 50 relaxations, of which only the longest gives the steps and atoms below. A figure in a warning there is one run's.", "run_times": ["anneals by molecular dynamics, and relaxations with a learned potential, and not DFT, 3 runs (150 atoms): 93 to 814 s each on one shared H100.", "r²SCAN relaxation of the atoms and the volume, in our DFT code, 3 runs (150 atoms): 37 to 79 s each on 16 vCPUs (AMD EPYC, Intel Xeon).", "rough r²SCAN relaxations that age the cell, in our DFT code, 295 runs (149 to 151 atoms): 205 to 1,860 s each on 8 vCPUs (AMD EPYC, Intel Xeon).", "r²SCAN relaxations of the ageing's lower forms, in our DFT code, 2 runs (150 atoms): 74 to 118 s each on 16 vCPUs (AMD EPYC, Intel Xeon).", "permittivities by perturbation theory, in r²SCAN and then DD-PBE0, in our DFT code (150 atoms): 72 s on one H100.", "single points in r²SCAN, TASK, HSE06, HISS, DD-PBE0, DD-RSH-CAM, with the search for lower states, in our DFT code (150 atoms): 156 s on one H100.", "effective masses by perturbation theory, in r²SCAN, TASK and HSE06, in our DFT code (150 atoms): 22 s on one H100.", "r²SCAN relaxations that test the cell's ageing, in our DFT code (151 atoms): 3,696 s on 16 vCPUs (Intel Xeon)."]}